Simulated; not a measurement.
{"subject": "Diffusion of one Y adatom on Fe(100)", "series": ["Adatoms on Fe(100), in which the adatom changes", "Y adatoms on metals' bcc (100) faces, in which the substrate's metal changes"], "method": {"RPBE": "Plane-wave PAW in the DFT code, with a cutoff of 420 eV (the middle of a smooth one), 3 × 3 k-points centred on Γ, Gaussian smearing of 0.15 eV extrapolated to zero, and a dipole correction. Spin is collinear, with a free moment. Each site and saddle is converged to 0.03 eV/Å on DFT's own forces, and each saddle's DFT curvature along its path is negative or nearly zero, unless a doubt says otherwise. Forces had an SCF tolerance of 1e-6 eV an atom, which is looser than the default. Each energy had the default, and the program's search for lower electronic states. In a magnetic slab that search keeps the order of the slab's moments.", "r²SCAN+rVV10": "Converged in the same way at its own lattice constant (-0.2%), with a cutoff of 510 eV. Its points began at RPBE's, and it had no search of its own for other sites or paths.", "search": "The learned potential PET-OMat-S v1.0.0, corrected to this case's 19 RPBE points, proposed the structures. From 5 unlike places it found 1 site and traced 1 path between sites, and 2 exchanges with one surface atom, of which DFT followed the lowest if it came within about 0.6 eV of the hops. Every energy here is DFT's, but which sites a saddle joins, and the stability of each point in other directions, rest on that corrected potential.", "left_out": "The energies have no zero-point or thermal part, and no spin–orbit coupling. The cell is neutral, and the surface has no defects but those named."}, "known_errors": ["Against 87 measured barriers on flat faces, mostly of metals, r²SCAN+rVV10's median error is 26% (0.08 eV), more often too high than too low, which misses our mark of 20%. Between cases that share an adatom or a substrate and differ by over 0.1 eV, it has the right order in 169 of 186 pairs, with a mean error of 47% of the mean difference. The measurements have errors too, and those of different laboratories sometimes differ severalfold. On the 67 that all three have, the median errors are 25% in r²SCAN+rVV10, 26% in PBEsol and 19% in RPBE.", "Against 26 measured adsorption energies of metal atoms, nearly all on metals, r²SCAN+rVV10's median error is 26% (0.53 eV; always guessing the measured median gives 15%), and it binds too strongly in 21. That misses our mark of 10%.", "A harder search from other starts, begun on another potential, was made for 24 random cases of this sort. It changed none of 31 barriers by over 0.03 eV, and 2 more had a value in only one of the searches. Rearranged structures are only met by chance, and it met one over 0.1 eV below the usual search's lowest in 1 of those cases. In one its lowest site was 1.6 eV (20%) higher.", "In 15 random cases on flat metals, two more layers with a finer k-mesh and more vacuum changed barriers by a mean of 0.01 eV (2% of their mean size) and at most 0.03 eV, and adsorption energies by a mean of 0.04 eV (1% or less of their mean size) and at most 0.14 eV. In 1 case the larger cell gave no barrier. In one more the two cells' lowest sites were unlike structures, 2.8 eV apart.", "In 11 random cases on flat metals, a wider cell changed barriers by a mean of 0.01 eV (3% of their mean size) and at most 0.07 eV, and adsorption energies by a mean of 0.04 eV (1% of their mean size) and at most 0.11 eV. In one more the two cells' lowest sites were unlike structures, 1.1 eV apart."], "meanings": "An adsorption energy is from the clean slab and the free atom, and is negative where the atom binds. A barrier for hopping is the highest saddle on the lowest route that was found from the adatom's lowest site to a copy of it, less that site's energy. A structure counts as rearranged, and not as a site, if an atom of the slab has left its place, or if the adatom lies over 2 Å below where it would touch the slab from above (by covalent radii). In an exchange the adatom takes a surface atom's place, and that atom becomes the adatom. Its barrier also counts from the lowest site.", "energies_eV": {"barrier for hopping, in the easiest direction": {"RPBE": 0.101, "r²SCAN+rVV10": 0.165}, "barrier for exchange with a surface atom": {"RPBE": 0.589, "r²SCAN+rVV10": 0.849}, "adsorption energy": {"RPBE": -3.897, "r²SCAN+rVV10": -4.195}}, "rates_per_second": {"about": "At 25, 100, 250 and 400 °C, for crossing one copy of that saddle from the site that its barrier counts from, by transition-state theory with no tunnelling or recrossing. Every method takes RPBE's prefactors, which treat the adatom alone, on a held slab, as a quantum harmonic oscillator. The prefactors haven't been checked against measurements, and an error of 0.1 eV in a barrier changes a rate 49-fold at 25 °C and 5.6-fold at 400 °C.", "hopping, in the easiest direction": {"prefactor": "2.1e12, 2.1e12, 2.1e12, 2.1e12 (from vibrations of 2.1, 2.1 and 4.1 THz at the site, and 2.2 and 3.9 THz across the saddle)", "RPBE": "4.1e10, 9.0e10, 2.2e11, 3.6e11", "r²SCAN+rVV10": "3.4e9, 1.2e10, 5.3e10, 1.2e11"}, "exchange with a surface atom": {"prefactor": "2.1e12, 2.1e12, 2.1e12, 2.1e12 (assumed to be that for hopping in the easiest direction, so these rates may be tenfold off or more)", "RPBE": "2.3e2, 2.3e4, 4.4e6, 8.1e7", "r²SCAN+rVV10": "9.3e-3, 7.1e0, 1.4e4, 9.1e5"}}, "routes_in_RPBE": {"barrier for hopping, in the easiest direction": "Routes of this height span the whole plane. On the corrected potential one of them has 1 move, of 2.9 Å, and advances by (-2.9, 0.0) Å.", "barrier for exchange with a surface atom": "On the corrected potential the Fe atom that is pushed out ends 4.4 Å from where the adatom was."}, "sites_and_saddles_in_RPBE": {"lowest site": {"place": "a fourfold hollow", "nearest_neighbours_A": "4 Fe at 2.76, 1 Fe at 3.16", "height_over_the_clean_slab's_outermost_atom_A": 1.77, "most_displaced_atom_of_the_slab": "Fe, by 0.08 Å", "adatom's_Bader_charge_e": 1.02, "adatom's_Hirshfeld_moment_muB_along_the_top_layer's": -0.62, "change_in_the_work_function_eV": -0.53, "atoms_around_the_adatom_A": "Y 0.00 0.00 0.00; Fe 1.48 -1.48 -1.80; Fe 1.48 1.48 -1.80; Fe -1.48 -1.48 -1.80; Fe -1.48 1.48 -1.80; Fe 0.00 0.00 -3.16"}, "saddle of the hop": {"energy_over_the_lowest_site_eV": 0.101, "place": "a bridge", "nearest_neighbours_A": "2 Fe at 2.52", "height_over_the_clean_slab's_outermost_atom_A": 1.68, "most_displaced_atom_of_the_slab": "Fe, by 0.37 Å", "adatom's_Bader_charge_e": 1.12, "adatom's_Hirshfeld_moment_muB_along_the_top_layer's": -0.27, "change_in_the_work_function_eV": -0.54, "adatom's_rough_share_of_the_motion_along_the_path": 0.96, "atoms_around_the_adatom_A": "Y 0.00 0.00 0.00; Fe 1.78 0.00 -1.79; Fe -1.78 0.00 -1.79; Fe 0.00 -1.37 -3.05; Fe 0.00 1.37 -3.05; Fe 1.45 -2.70 -1.64; Fe -1.45 -2.70 -1.64; Fe 1.45 2.70 -1.64; Fe -1.45 2.70 -1.64"}, "saddle of the exchange": {"energy_over_the_lowest_site_eV": 0.589, "nearest_neighbours_A": "1 Fe at 2.50, 1 Fe at 2.62, 1 Fe at 2.97", "height_over_the_clean_slab's_outermost_atom_A": 1.37, "most_displaced_atom_of_the_slab": "Fe, by 1.41 Å, with its neighbours 1 Fe at 2.28, 1 Fe at 2.34, 1 Fe at 2.44, 1 Y at 2.62 Å", "adatom's_Bader_charge_e": 1.17, "adatom's_Hirshfeld_moment_muB_along_the_top_layer's": -0.26, "change_in_the_work_function_eV": -0.3, "adatom's_rough_share_of_the_motion_along_the_path": 0.15, "atoms_around_the_adatom_A": "Y 0.00 0.00 0.00; Fe -0.34 1.99 -1.48; Fe -1.08 -2.25 -0.79; Fe 1.05 0.21 -2.77; Fe 2.58 -1.17 -1.33; Fe 2.37 1.60 -1.34; Fe -1.70 0.17 -2.70; Fe -3.22 -1.19 -1.31; Fe -3.05 1.65 -1.35; Fe 0.97 -2.58 -2.65"}, "end of the exchange": {"nearest_neighbours_A": "1 Fe at 2.70, 1 Fe at 2.87, 2 Fe at 2.94, 1 Fe at 3.01, 2 Fe at 3.02, 2 Fe at 3.09", "height_over_the_clean_slab's_outermost_atom_A": 0.73, "most_displaced_atom_of_the_slab": "Fe, by 2.85 Å, with its neighbours 1 Fe at 2.27, 2 Fe at 2.45, 1 Y at 2.70 Å", "place": "in the place of the atom that it pushed out", "adatom's_Bader_charge_e": 1.39, "adatom's_Hirshfeld_moment_muB_along_the_top_layer's": -0.28, "change_in_the_work_function_eV": -0.16, "atoms_around_the_adatom_A": "Y 0.00 0.00 0.00; Fe -1.83 -1.83 0.73; Fe 1.34 1.34 -2.16; Fe 1.32 -1.53 -2.13; Fe -1.53 1.32 -2.13; Fe -1.52 -1.52 -2.11; Fe 2.91 -0.09 -0.80; Fe -0.09 2.91 -0.80; Fe -0.20 -3.01 -0.66; Fe -3.01 -0.20 -0.66; Fe -0.10 -0.10 -3.61; Fe 2.72 2.72 -0.74; Fe 2.71 -2.92 -0.73; Fe -2.92 2.71 -0.73"}}, "clean_surface": {"work_function_eV": {"RPBE": 3.71, "r²SCAN+rVV10": 3.82}, "top_layer's_d_band_centre_from_the_Fermi_level_eV": {"RPBE": {"Fe": -1.15}}, "largest_Hirshfeld_moment_of_an_atom_muB": {"RPBE": 3.12, "r²SCAN+rVV10": 3.29}}, "free_atom": {"moment_muB": {"RPBE": 1.0, "r²SCAN+rVV10": 1.0}}, "run_times": ["r²SCAN+rVV10 relaxation of a bulk metal in the DFT code (1 atoms): 10 s on 8 vCPUs (AMD EPYC).", "r²SCAN+rVV10 relaxation of a clean slab (96 atoms): 678 s on 16 vCPUs (AMD EPYC).", "RPBE relaxation of a bulk metal in the DFT code (1 atoms): 7 s on 8 vCPUs (AMD EPYC).", "RPBE relaxation of a clean slab, 2 runs (96 atoms): 72 to 321 s each on 16 vCPUs (AMD EPYC).", "search for sites and paths on the learned potential PET-OMat-S v1.0.0 (97 atoms): 104 s on 8 vCPUs (Intel Xeon).", "RPBE single points that steer the search in the DFT code, 3 runs (97 atoms): 29 to 31 s each on one H100.", "search for sites and paths on the learned potential PET-OMat-S v1.0.0, corrected to the DFT points so far, 2 runs (97 atoms): 202 to 277 s each on 8 vCPUs (AMD EPYC, Intel Xeon).", "RPBE points that settle a minimum, and its search for lower states, in the DFT code, 2 runs (97 atoms): 43 to 50 s each on one H100.", "RPBE points that settle a saddle, and its search for lower states, in the DFT code, 2 runs (97 atoms): 70 to 84 s each on one H100.", "RPBE single point of a clean slab, with the search for lower states, in the DFT code (96 atoms): 370 s on 16 vCPUs (AMD EPYC).", "RPBE states of a free atom in the DFT code (1 atoms): 20 s on 8 vCPUs (AMD EPYC).", "RPBE single points for the adatom's vibrations in the DFT code, 2 runs (97 atoms): 40 to 43 s each on one H100.", "r²SCAN+rVV10 single point of a clean slab, with the search for lower states, in the DFT code (96 atoms): 722 s on 16 vCPUs (AMD EPYC).", "r²SCAN+rVV10 states of a free atom in the DFT code (1 atoms): 197 s on 8 vCPUs (Intel Xeon).", "r²SCAN+rVV10 points that settle a minimum, and its search for lower states, in the DFT code (97 atoms): 70 s on one H100.", "r²SCAN+rVV10 points that settle a saddle, and its search for lower states, in the DFT code, 2 runs (97 atoms): 103 to 194 s each on one H100."]}